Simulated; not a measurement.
{"formula": "Cu4Ag2Au5", "space_group": "C2/m", "property": "relaxed structure and formation energy", "method": {"name": "r²SCAN", "program": "dft", "known_error": "On alloys and other crystals with few anions or none in our tests, it missed measured formation enthalpies by 0.05 eV per atom and volumes by 1.5% on average. Its competing phases and elements may have used any of our builds. Put on one zero, their energies agreed within 0.13 meV per atom in nine of ten, but about one magnetic run in fifty ended in another state."}, "notes": ["A learned potential took the relaxation's first steps, and DFT finished it. No distortion of lower symmetry was looked for, except any that an order of spins or orbitals brings, so the crystal may be unstable against one.", "The values with spin–orbit coupling rest on a further run, with no atom moved. All the others leave it out.", "The hull is built from a list of measured and predicted phases of these elements, in the same method. Most of those were relaxed by a learned potential and then loosely by DFT, which in a few left the potential's cell as it was.", "In our tests the cohesive energies of 22 transition metals missed by 0.4 eV per atom on average, and a compound carries its elements' errors in proportion.", "The states at the Fermi level are averaged over about 0.1 eV.", "A label such as Cu1 counts that element's sites, in the structure's order.", "The formation energy is relative to fcc Cu, fcc Ag and fcc Au.", "Our list of phases has no other structure of this formula, so none was compared."], "structure": {"cell": {"a": 9.055, "b": 4.026, "c": 9.486, "beta": 101.96}, "sites": [["Cu", "4i", 0.1917, 0, 0.2719], ["Cu", "4i", 0.4501, 0, 0.1762], ["Ag", "4i", 0.0803, 0, 0.644], ["Au", "2a", 0, 0, 0], ["Au", "4i", 0.2803, 0, 0.902], ["Au", "4i", 0.3608, 0, 0.5587]], "relaxed_in": "r²SCAN", "before_relaxation": {"source": "a calculated one from the Alexandria database", "space_group": "C2/m", "cell": {"a": 9.101, "b": 4.128, "c": 9.508, "beta": 101.34}, "sites": [["Cu", "4i", 0.1938, 0, 0.2727], ["Cu", "4i", 0.4487, 0, 0.176], ["Ag", "4i", 0.0789, 0, 0.6444], ["Au", "2a", 0, 0, 0], ["Au", "4i", 0.2814, 0, 0.902], ["Au", "4i", 0.3606, 0, 0.5584]]}}, "values": {"formation_energy_eV_per_atom": -0.009, "energy_above_hull_meV_per_atom": 54, "cohesive_energy_eV_per_atom": 3.5, "band_gap_eV": 0.0, "states_at_fermi_level_per_eV_per_atom": 0.26, "unenhanced_sommerfeld_coefficient_mJ_per_K2_per_mol_of_atoms": 0.61, "density_g_per_cm3": 14.28, "volume_Å3_per_atom": 15.38, "magnetic_order": "none", "formation_energy_with_spin_orbit_eV_per_atom": -0.015, "band_gap_with_spin_orbit_eV": 0.0, "states_at_fermi_level_with_spin_orbit_per_eV_per_atom": 0.27, "dimensions_of_bonding": 3, "is_polar": false, "nearest_neighbours_Å": {"Cu–Au": 2.65, "Cu–Cu": 2.68, "Cu–Ag": 2.69}, "neighbours": {"Cu1": "6 Au at 2.65 to 2.83 Å, 3 Cu (1 at 2.68 and 2 at 2.97 Å) and 3 Ag (1 at 2.74 and 2 at 2.88 Å) [cuboctahedron]", "Cu2": "3 Cu (1 at 2.68 and 2 at 2.97 Å), 2 Ag at 2.69 Å and 7 Au at 2.69 to 2.88 Å [cuboctahedron]", "Ag": "5 Cu (2 at 2.69, 1 at 2.74 and 2 at 2.88 Å), 6 Au at 2.73 to 2.91 Å and 1 Ag at 2.82 Å [cuboctahedron]", "Au1": "6 Cu (4 at 2.71 and 2 at 2.79 Å) and 6 Au (4 at 2.85 and 2 at 2.88 Å) [cuboctahedron]", "Au2": "6 Cu at 2.65 to 2.88 Å, 1 Ag at 2.73 Å and 5 Au (2 at 2.85, 2 at 2.87 and 1 at 2.88 Å) [cuboctahedron]", "Au3": "4 Cu (2 at 2.68, 1 at 2.73 and 1 at 2.83 Å), 5 Ag (1 at 2.82, 2 at 2.83 and 2 at 2.91 Å) and 3 Au (2 at 2.90 and 1 at 2.96 Å) [cuboctahedron]"}, "lowest_mixture_of_other_formulas": [{"formula": "CuAgAu2", "space_group": "P4/mmm", "share_of_atoms": 0.667, "formation_energy_eV_per_atom": -0.069, "structure_is_from": "Alexandria"}, {"formula": "Cu3Au", "space_group": "Pm-3m", "share_of_atoms": 0.182, "formation_energy_eV_per_atom": -0.041, "structure_is_from": "the Materials Project"}, {"formula": "Cu4AgAu5", "space_group": "P4/mmm", "share_of_atoms": 0.151, "formation_energy_eV_per_atom": -0.061, "structure_is_from": "Alexandria"}], "energy_above_that_mixture_meV_per_atom": 54}, "notes_on_the_results": {"notes": ["No lower state came from starting with parallel spins."]}, "run_times": {"relaxation_and_ground_state": ["The learned potential PET-MAD, first guess at the structure, which DFT may not use (11 atoms): 13 s on 4 vCPUs (AMD EPYC).", "r²SCAN single point, 2 runs (11 atoms): 11 s (200 k-points, light settings) and 36 s (60 k-points, spin-polarised) on 4 vCPUs.", "r²SCAN single point, 3 runs (11 atoms): from 8 s (200 k-points, spin-polarised, light settings) to 10 s (576 k-points) on 16 vCPUs, summing to 27 s.", "r²SCAN relaxation, 2 runs (11 atoms): 38 s (576 k-points, 6 steps) and 55 s (240 k-points, 16 steps) on 16 vCPUs (Intel Xeon).", "r²SCAN single point with band energies (11 atoms, 300 k-points, bands at 368 k-points): 41 s on 16 vCPUs (Intel Xeon).", "r²SCAN single point with density of states (11 atoms, 128 k-points, 1,024-point k-mesh for the density of states): 19 s on 16 vCPUs (Intel Xeon).", "r²SCAN+SOC single point with density of states (11 atoms, 128 k-points, 1,024-point k-mesh for the density of states): 46 s on 16 vCPUs (AMD EPYC).", "Together these used 64 vCPU-minutes."]}}